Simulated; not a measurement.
{"formula": "BiSb2", "space_group": "P-3m1", "property": "plasma frequency and Fermi velocity", "method": {"name": "r²SCAN+rVV10", "program": "The DFT code and BoltzTraP2 26.3.1", "known_error": "In our tests on 28 metals, its plasma frequencies missed the measured ones by 13% in the median and were mostly too high, most of all in the magnets Fe and FeSn, at 1.7 and 2.6 times the measured."}, "notes": ["The sums over the Fermi surface are at 300 K, without spin–orbit coupling. The plasma frequency is Drude's, unscreened. All electrons are taken to have one mean free path λ, which isn't calculated. Correlations that make electrons heavier are left out."], "caution": "Some of these results are doubtful; see the notes after them.", "values": {"plasma_frequency_eV": 1.85, "rms_fermi_velocity_1e5_m_per_s": 7.52, "resistivity_times_mean_free_path_1e-16_ohm_m2": 112, "lowest_plasma_frequency_eV": 1.83, "highest_plasma_frequency_eV": 1.9, "resistivity_times_mean_free_path_along_best_axis_1e-16_ohm_m2": 103, "resistivity_times_mean_free_path_along_worst_axis_1e-16_ohm_m2": 117}, "structure": {"cell": {"a": 4.391, "c": 23.262}, "sites": [["Bi", "2c", 0, 0, 0.1154], ["Bi", "2d", "1/3", "2/3", 0.4447], ["Sb", "2c", 0, 0, 0.3769], ["Sb", "2d", "1/3", "2/3", 0.2183], ["Sb", "2d", "1/3", "2/3", 0.718], ["Sb", "2d", "1/3", "2/3", 0.9526]], "relaxed_in": "r²SCAN+rVV10", "starting_structure": "a calculated one, made by putting other elements into a structure from the Materials Project or the Crystallography Open Database and relaxing it with the learned potential PET-OMat"}, "ground_state": {"method": "r²SCAN+rVV10", "program": "dft", "energy_above_hull_meV_per_atom": 13, "magnetic_order": "none"}, "notes_on_the_results": {"notes": ["The plasma frequency is 1.83 eV in the ab plane and 1.90 along c, with a root mean square of 1.85. On their own k-mesh, these sums have 0.075 states per eV and atom at the Fermi level.", "The resistivity times λ is 117 × 10⁻¹⁶ Ω m² in the ab plane and 103 along c, with a harmonic mean of 112.", "A check of the slopes at some points suggests that the interpolation makes the plasma frequency about 4% too low.", "The remaining notes are on the crystal's structure and ground state.", "Another structure of this formula, one built by analogy with a form of Y₃Bi₂Sb, in space group Cm, lies 5 meV per atom below the crystal."]}, "run_times": {"this_property": ["r²SCAN+rVV10 single point with band energies, 20 runs (12 atoms, 144 k-points): from 6 s (bands at 32 k-points) to 2.4 min (bands at 1,518 k-points) on 16 vCPUs, summing to 22 min.", "BoltzTraP2, band interpolation and Boltzmann transport, 5 runs (12 atoms): from 4 s (6 bands, 61 irreducible k-points) to 20 s (8 bands, 1,117 irreducible k-points) on 4 vCPUs (AMD EPYC), summing to 45 s.", "BoltzTraP2, band interpolation and Boltzmann transport, 2 runs (12 atoms, 8 bands): 72 s (3,186 irreducible k-points) and 8.0 min (10,621 irreducible k-points) on 32 vCPUs (AMD EPYC).", "Together these used 11 vCPU-hours."]}}